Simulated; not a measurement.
{"formula": "Ba12Sr3In", "space_group": "P4/mmm", "property": "magnetic ground state among collinear orders", "method": {"name": "r²SCAN", "program": "dft", "known_error": "On metals with no moment on V to Ni or in an f shell in our tests, it told rightly whether a magnet has a net moment or is an antiferromagnet in 4 of 7, gave moments to 7 of 18 that have no magnetic order, and made weak magnets' moments several times too large. Its competing phases and elements may have used any of our builds. Put on one zero, their energies agreed within 0.13 meV per atom in nine of ten, but about one magnetic run in fifty ended in another state."}, "notes": ["The moments are spins alone, and a site's is that within a sphere whose radius is about 0.4 of its atom's shortest bond.", "A label such as Ba2 counts that element's sites, in the structure's order."], "caution": "Some of these results are doubtful; see the notes after them.", "structure": {"cell": {"a": 5.979, "c": 26.65}, "sites": [["Ba", "1a", 0, 0, 0], ["Ba", "1b", 0, 0, 0.5], ["Ba", "2g", 0, 0, 0.2704], ["Ba", "4i", 0, 0.5, 0.1342], ["Ba", "4i", 0, 0.5, 0.402], ["Sr", "1c", 0.5, 0.5, 0], ["Sr", "2h", 0.5, 0.5, 0.2675], ["In", "1d", 0.5, 0.5, 0.5]], "relaxed_in": "r²SCAN", "starting_structure": "a calculated one from the Alexandria database"}, "values": {"magnetic_order": "antiferromagnetic", "kind_of_order_is_decided_in_this_method": true, "net_moment_μB_per_formula_unit": 0.0, "site_moments_μB": {"Ba2": [0.09, -0.09], "Ba3": [0.04, -0.04], "In": [0.18, -0.18]}}, "ground_state": {"method": "r²SCAN", "program": "dft", "energy_above_hull_meV_per_atom": 42}, "notes_on_the_results": {"notes": ["By their coarse meshes of k-points, the list's energies can be several meV off.", "DFT often gives a metal weak moments that the real one lacks, so this one's may not be real.", "This is the lowest state found from ten collinear starts. The list's distances and energies, per magnetic atom, are from rougher runs with fewer k-points, on the structure relaxed from parallel spins. With the two compared states relaxed and with the full k-points, this state lies 72 meV per magnetic atom below the state whose large In spins are parallel. The list leaves out further states, from +117 up. The atoms that count as magnetic here are 1/12 of the Ba and all of the In."]}}